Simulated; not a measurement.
{"property": "adsorption energy", "adsorbate": "AlCl3", "adsorbate_name": "aluminium trichloride", "adsorbate_formula": "AlCl3", "surface": "bare monoclinic HfO₂(-111)", "series": ["Adsorption of the methylaluminium chlorides on bare monoclinic HfO₂(-111), changing the number of Cl", "Adsorption of compounds of Al on bare monoclinic HfO₂(-111), changing the ligands", "Adsorption of the compounds MCl3 on bare monoclinic HfO₂(-111), changing the central atom M", "Adsorption of AlCl3 on bare oxides, changing the oxide", "Adsorption of AlCl3 on bare HfO₂, changing its form and face", "Adsorption of AlCl3 on monoclinic HfO₂(-111), changing how the surface is ended"], "definition": "The energy of the slab with one adsorbate, less those of the relaxed clean slab and the free adsorbate, so that a negative one means binding. It has no zero-point, thermal or spin–orbit term.", "method": "Plane-wave PAW DFT, with a dipole correction and Gaussian smearing of 0.01 eV, extrapolated to none. r²SCAN+rVV10 relaxed the slabs at a cutoff of 570 eV with the Γ point. rev-vdW-DF2, RPBE-D3, HSE06-D3 and ωB97M-V are self-consistent single points on those structures, at 510 eV (570 for ωB97M-V). D3 is the dftd3 library's, with zero damping for RPBE and Becke–Johnson damping for HSE06. The free adsorbate is in a box, at Γ. The DFT code's cutoffs are the middle of a smooth edge, and its single points have its search for lower electronic states. The slab's runs have no spin, and that with the adsorbate was tested for a magnetic state.", "slab": "The slab was cut from the bulk crystal, with 3 trilayers, of which the lowest is held. Its back is bare and relaxed. Its cell has 72 O and 36 Hf, and one adsorbate on one side, which is 0.76 per nm².", "search": "The learned potential PET-MAD with D3 and another learned potential proposed poses from 208 starts and 72 further moves. DFT took a few steps in 10 trials, and went on to relax 4. The search was for the whole molecule, and didn't look for its reactions, whose products may lie much lower. Starts were put in contact, so a barrier may lie between the gas and a structure here.", "known_errors": "Against 25 measured energies of small molecules on bare MgO, TiO₂ and ZnO, r²SCAN+rVV10 passed our check. It missed them by 0.12 eV on average (20% of their mean), always binding too strongly, and changes between like cases by 0.08 eV (23%). The other methods' errors in the energies were 9% in rev-vdW-DF2, 17% in RPBE-D3, 24% in HSE06-D3 and 19% in ωB97M-V. None of those adsorbates had Al or Cl, so this case counts as unchecked. In 76 adsorptions of molecules on silicon and, less often, its oxide and nitride, mostly weak ones, the mean differences from our values corrected to CCSD(T) were 8% (0.05 eV) for r²SCAN+rVV10, 10% for rev-vdW-DF2, 12% for ωB97M-V, 15% for RPBE-D3 and 17% for HSE06-D3. In 70 random cases, two searches that were at least as thorough as this one differed by over 0.05 eV in five (by up to 1.2 eV, or about 50%), and in a sixth only one of them found a minimum with the molecule whole. So a lower structure is missed in a few per cent or more. In 25 cases, 1.3 to 2 times the area moved the energy by 0.02 eV on average (1%), and 0.19 at most. In 27 cases on nine crystalline faces, a slab half as thick again moved it by 0.01 eV on average (1%) and 0.08 at most, but on rutile TiO₂(110) the thickness moved it by up to 0.3 eV (12%).", "notes": ["The energies count from a single molecule, but its vapour can be largely dimers or larger clusters, from which it would bind less strongly."], "adsorption_energy_eV": {"r²SCAN+rVV10": -3.6, "rev-vdW-DF2": -3.15, "RPBE-D3": -2.93, "HSE06-D3": -3.79, "ωB97M-V": -3.7}, "agreement": "The 5 functionals agree on the sign. They span 0.86 eV, or 24% of r²SCAN+rVV10's value.", "the_same_from_half_of_Al2Cl6_eV": {"r²SCAN+rVV10": -2.88, "rev-vdW-DF2": -2.52, "RPBE-D3": -2.36, "HSE06-D3": -3.08, "ωB97M-V": -3.01}, "log10_of_the_desorption_rate_per_s": {"about": "Only an estimate, which takes the binding energy for the barrier. Its prefactor of 1e16 per second is assumed, and could be off by two or three powers of ten. Each 0.1 eV of error in the energy is about another, and r²SCAN+rVV10 mostly binds too strongly, so the true rate is probably higher, and may lie outside the range. A reaction may come first.", "150 °C": {"r²SCAN+rVV10": -27, "range_over_the_functionals": [-29, -19]}, "300 °C": {"r²SCAN+rVV10": -16, "range_over_the_functionals": [-17, -10]}}, "in_r²SCAN+rVV10": {"geometry": {"about": "A bond here is a distance within 0.4 Å of the sum of two covalent radii, or 0.3 Å with H.", "binding": "Its Al is bonded to 1 O of the surface; 2 of its Cl are each bonded to 1 Hf of the surface.", "bonds_to_the_surface": {"adsorbate Al (which had bonds to 3 Cl) to surface O (which had bonds to 2 Hf)": {"ang": [1.74], "bond_index_ICOBI": [0.6]}, "adsorbate Cl (which had bonds to 1 Al) to surface Hf (which had bonds to 6 O)": {"ang": [2.75, 2.77], "bond_index_ICOBI": [0.34, 0.32]}}, "height_of_its_lowest_Cl_over_the_outermost_O_ang": 1.55, "its_most_changed_bonds_free_and_adsorbed_ang": {"Al–Cl": [[2.066, 2.208], [2.066, 2.201], [2.066, 2.094]]}, "angles_free_and_adsorbed_deg": {"at its bonded Al": [[120.0, 120.0, 120.0], [108.6, 109.6, 115.1]]}, "largest_move_in_the_slab_but_for_H_ang": {"O": 0.17}, "shortest_distance_to_its_periodic_images_ang": 8.63}, "parts_of_the_energy_eV": {"straining_the_slab": 0.83, "straining_the_adsorbate": 0.93, "joining_the_two_in_those_shapes": -5.36}, "rVV10's_term_within_the_whole_eV": -0.42, "bader_charges_e": {"net_on_the_adsorbate's_atoms": 0.07, "at_its_closest_bonds_before_and_after": {"adsorbate Al (which had bonds to 3 Cl)": [2.44, 2.5], "surface O (which had bonds to 2 Hf)": [-1.25, -1.5], "adsorbate Cl (which had bonds to 1 Al)": [-0.81, -0.79], "surface Hf (which had bonds to 6 O)": [2.69, 2.72]}}, "dipole_of_the_free_adsorbate_debye": 0.0, "shift_of_the_vacuum_level_on_adsorption_eV": 0.7, "vibrations": {"about": "Harmonic and unscaled. The slab is fixed but for atoms bonded to the adsorbate (unless 6.5 or more times as heavy as their partner), so some modes are partly the slab's. The zero-point change is with all of it fixed. The adsorbed list has only modes with over 12% of their kinetic energy on the adsorbate, so it may lack the Al–O stretching against the surface, in which mostly the slab's lighter atom moves. Modes against the surface are rough, and those under 100 cm⁻¹ aren't listed.", "free_per_cm": [626, 624, 385, 200, 146, 145], "adsorbed_per_cm": [815, 555, 478, 439, 421, 334, 254, 197, 192, 186, 183, 176, 166, 164, 149, 132], "change_of_zero_point_energy_on_adsorption_eV": 0.04}, "other_relaxed_structures": [{"binding": "Its Al is bonded to 1 O of the surface; 2 of its Cl are each bonded to 1 Hf of the surface.", "closest_bonds": ["adsorbate Al (which had bonds to 3 Cl) to surface O (which had bonds to 2 Hf), 1.72 Å", "adsorbate Cl (which had bonds to 1 Al) to surface Hf (which had bonds to 6 O), 2.78 Å"], "energy_from_the_same_zero_eV": -3.55}], "structure": {"about": "In Å, from the slab's nearest atom, with z along the outward normal.", "cell_ang": [[11.87, 0.0, 0.0], [-4.945, 11.033, 0.0], [0.0, 0.0, 30.0]], "adsorbate": ["Al -0.50 -0.54 1.57", "Cl 0.97 -0.49 3.07", "Cl -2.09 0.97 1.79", "Cl -1.39 -2.56 1.52"], "nearest_atoms_of_the_slab": ["O 0.00 0.00 0.00", "Hf -1.63 1.08 -0.93", "Hf -2.16 -2.90 -1.12", "O -2.73 -0.84 -0.69", "O -2.70 2.95 -0.55", "O -0.13 -2.33 -1.33", "O -0.91 -4.67 -0.99", "O -3.36 -4.48 -0.49", "Hf 1.12 -0.73 -1.59", "O -0.26 2.66 -0.92"]}}, "orbital_levels_from_the_vacuum_eV": {"about": "A thin slab's edges differ from a thick crystal's, and may be those of either face. An empty level within 1.2 eV of the vacuum is left out.", "r²SCAN+rVV10": {"clean_slab_over_the_whole_zone": {"highest_filled": -6.84, "lowest_empty": -2.36}, "free_adsorbate": {"highest_filled": -8.32, "lowest_empty": -1.8}, "clean_slab_on_the_mesh": {"highest_filled": -6.86, "lowest_empty": -2.3}, "with_the_adsorbate_on_the_mesh": {"highest_filled": -7.57, "lowest_empty": -3.01, "shares_of_those_on_the_adsorbate": [0.0, 0.0]}}, "HSE06": {"clean_slab_over_the_whole_zone": {"highest_filled": -7.52, "lowest_empty": -1.91}, "free_adsorbate": {"highest_filled": -9.01, "lowest_empty": -1.85}, "with_the_adsorbate_on_the_mesh": {"highest_filled": -8.27, "lowest_empty": -2.58, "shares_of_those_on_the_adsorbate": [0.0, 0.0]}}}, "runs_below": "They are those on the slab with its adsorbate, and any that ran out of memory. The references' had like inputs, and are left out with their warnings. The first steps were stopped after six on purpose, which the DFT code can call a failure.", "run_times": ["relaxations with a learned potential, and not DFT, 2 runs (112 atoms): 1 to 16 s each on one shared H100.", "anneals by molecular dynamics, and relaxations with a learned potential, and not DFT (112 atoms): 22 s on one shared H100.", "search for poses with the learned potential PET-MAD-S 1.6.0 and D3 (112 atoms): 1,048 s on 16 vCPUs (AMD EPYC).", "r²SCAN+rVV10 first steps from several poses in the DFT code, 3 runs (112 atoms): 180 to 378 s each on 8 vCPUs (AMD EPYC).", "r²SCAN+rVV10 relaxation (112 atoms): 128 s on 8 vCPUs (AMD EPYC).", "r²SCAN+rVV10 forces at displaced structures, for vibrations, in the DFT code (112 atoms): 1,503 s on 8 vCPUs (AMD EPYC).", "run in the DFT code that needed more memory, 2 runs: 184 to 217 s each on 8 vCPUs (AMD EPYC).", "r²SCAN+rVV10 single point, 2 runs (112 atoms): 132 to 146 s each on 16 vCPUs (AMD EPYC).", "rev-vdW-DF2 and RPBE single points (112 atoms): 42 s on 8 vCPUs (AMD EPYC).", "HSE06 single point (112 atoms): 20 s on one H100.", "ωB97M-V single point (112 atoms): 42 s on one H200."]}